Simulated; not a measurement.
{"formula": "CaRh3GaSn", "space_group": "P-6m2", "property": "relaxed structure and formation energy", "method": {"name": "r²SCAN", "program": "dft", "known_error": "On alloys and other crystals with few anions or none in our tests, it missed measured formation enthalpies by 0.05 eV per atom and volumes by 1.5% on average. Its competing phases and elements may have used any of our builds. Put on one zero, their energies agreed within 0.13 meV per atom in nine of ten, but about one magnetic run in fifty ended in another state."}, "notes": ["A learned potential took the relaxation's first steps, and DFT finished it. No distortion of lower symmetry was looked for, except any that an order of spins or orbitals brings, so the crystal may be unstable against one.", "The values with spin–orbit coupling rest on a further run, with no atom moved. All the others leave it out.", "The hull is built from a list of measured and predicted phases of these elements, in the same method. Most of those were relaxed by a learned potential and then loosely by DFT, which in a few left the potential's cell as it was.", "In our tests the cohesive energies of 22 transition metals missed by 0.4 eV per atom on average, and a compound carries its elements' errors in proportion.", "The states at the Fermi level are averaged over about 0.1 eV.", "The formation energy is relative to fcc Ca, fcc Rh, α-Ga and grey Sn.", "Our list of phases has no other structure of this formula, so none was compared.", "r²SCAN puts grey tin, the reference for Sn, about 0.1 eV per atom too far below white tin, the metal (against the real difference in Mehl et al., arXiv:2010.07168). So a metal's formation energy can be about 0.1 eV too high for each Sn atom, as our fit to measured intermetallics also finds, with a wide scatter. That changes its energy above the hull only where elemental Sn is a competing phase."], "structure": {"cell": {"a": 5.741, "c": 3.889}, "sites": [["Ca", "1a", 0, 0, 0], ["Rh", "3k", 0.4932, 0.5068, 0.5], ["Ga", "1c", "1/3", "2/3", 0], ["Sn", "1e", "2/3", "1/3", 0]], "relaxed_in": "r²SCAN", "before_relaxation": {"source": "a calculated one from the Open Quantum Materials Database", "space_group": "P-6m2", "cell": {"a": 5.769, "c": 3.959}, "sites": [["Ca", "1a", 0, 0, 0], ["Rh", "3k", 0.4937, 0.5063, 0.5], ["Ga", "1c", "1/3", "2/3", 0], ["Sn", "1e", "2/3", "1/3", 0]]}}, "values": {"formation_energy_eV_per_atom": -0.622, "energy_above_hull_meV_per_atom": 31, "cohesive_energy_eV_per_atom": 4.71, "band_gap_eV": 0.0, "states_at_fermi_level_per_eV_per_atom": 0.53, "unenhanced_sommerfeld_coefficient_mJ_per_K2_per_mol_of_atoms": 1.25, "density_g_per_cm3": 8.04, "volume_Å3_per_atom": 18.5, "magnetic_order": "none", "formation_energy_with_spin_orbit_eV_per_atom": -0.619, "band_gap_with_spin_orbit_eV": 0.0, "states_at_fermi_level_with_spin_orbit_per_eV_per_atom": 0.53, "dimensions_of_bonding": 3, "is_polar": false, "nearest_neighbours_Å": {"Rh–Ga": 2.51, "Rh–Sn": 2.6, "Ca–Ga": 3.31}, "neighbours": {"Ca": "3 Ga at 3.31 Å, 3 Sn at 3.31 Å, 12 Rh at 3.47 Å and 2 Ca at 3.89 Å", "Rh": "2 Ga at 2.51 Å, 2 Sn at 2.60 Å, 4 Rh (2 at 2.75 and 2 at 2.99 Å) and 4 Ca at 3.47 Å", "Ga": "6 Rh at 2.51 Å, 3 Sn at 3.31 Å and 3 Ca at 3.31 Å", "Sn": "6 Rh at 2.60 Å, 3 Ga at 3.31 Å and 3 Ca at 3.31 Å"}, "shortest_distances_of_other_pairs_Å": {"Ga–Ga": 3.89, "Sn–Sn": 3.89}, "lowest_mixture_of_other_formulas": [{"formula": "Ca2Rh5Ga2Sn", "space_group": "P4/mbm", "share_of_atoms": 0.556, "formation_energy_eV_per_atom": -0.667, "structure_is_from": "Alexandria"}, {"formula": "CaRh3Sn2", "space_group": "P6mm", "share_of_atoms": 0.333, "formation_energy_eV_per_atom": -0.603, "structure_is_from": "Alexandria"}, {"formula": "RhGa", "space_group": "Pm-3m", "share_of_atoms": 0.111, "formation_energy_eV_per_atom": -0.727, "structure_is_from": "the Materials Project"}], "energy_above_that_mixture_meV_per_atom": 31}, "notes_on_the_results": {"notes": ["No lower state came from starting with parallel spins."]}, "run_times": {"relaxation_and_ground_state": ["The learned potential PET-MAD, first guess at the structure, which DFT may not use (6 atoms): 13 s on 4 vCPUs (AMD EPYC).", "r²SCAN single point, 5 runs (6 atoms): from 7 s (324 k-points, light settings) to 20 s (1,053 k-points) on 4 vCPUs (AMD EPYC), summing to 64 s.", "r²SCAN relaxation (6 atoms, 490 k-points, 4 steps): 9 s on 4 vCPUs (AMD EPYC).", "r²SCAN relaxation (6 atoms, 1,053 k-points, 4 steps): 6 s on 16 vCPUs (AMD EPYC).", "r²SCAN single point with band energies (6 atoms, 490 k-points, bands at 185 k-points): 16 s on 4 vCPUs (AMD EPYC).", "r²SCAN single point with density of states (6 atoms, 200 k-points, 1,600-point k-mesh for the density of states): 14 s on 4 vCPUs (AMD EPYC).", "r²SCAN+SOC single point with density of states (6 atoms, 200 k-points, 1,600-point k-mesh for the density of states): 17 s on 16 vCPUs (AMD EPYC).", "Together these used 14 vCPU-minutes."]}}